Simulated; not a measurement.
{"formula": "BaS", "space_group": "Fm-3m", "property": "the gap and the moments in a hybrid functional", "method": {"name": "a hybrid functional, starting from the crystal as relaxed in r²SCAN+rVV10", "program": "dft", "settings": {"hybrid": "PBE0"}, "run_in": "PBE0", "as_run": ["The DFT code calculated the crystal as relaxed in r²SCAN+rVV10, with no atom moved, in PBE0, which has 25% exact exchange at every range, with the rest of exchange and correlation from PBE."], "in_general": "Bands and any moments are made self-consistent in the hybrid from the ground state's magnetic order, with atoms held and without spin–orbit coupling. The less a crystal screens, the more exact exchange it needs. In our tests against 125 nonmagnetic solids' measured gaps, HSE06 was mostly nearer where PBE0 gave under 5 eV, which averaged 0.5 too wide. PBE0 was nearer above. Beyond 6.5 eV both fell short. The DFT code gives the levels and the moments, and our own scripts find the band edges among them."}, "notes": ["The DFT code calculated the crystal as relaxed in r²SCAN+rVV10, with no atom moved, in PBE0, which has 25% exact exchange at every range, with the rest of exchange and correlation from PBE."], "structure": {"cell": {"a": 6.392}, "sites": [["Ba", "4a", 0, 0, 0], ["S", "4b", 0.5, 0.5, 0.5]], "relaxed_in": "r²SCAN+rVV10", "starting_structure": "a measured one from the Crystallography Open Database"}, "values": {"band_gap_by_PBE0_in_eV": 3.81}, "notes_on_the_results": {"notes": ["Band gap (PBE0): 3.81 eV, indirect, from Γ to X. The least direct gap is 3.95 eV, at X. r²SCAN+rVV10's own gap is 2.50 eV, and its least direct gap is 2.61 eV."]}, "run_times": {"this_calculation": ["PBE0 single point with band energies (2 atoms, 5×5×5 k-mesh, bands at 3 k-points): 6 s on 16 vCPUs (Intel Xeon)."]}}